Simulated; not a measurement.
{"formula": "C12H13BrO2", "space_group": "C2", "property": "effective masses", "method": {"name": "r²SCAN+rVV10 without spin–orbit coupling or phonons, as the bare bands' conductivity masses, averaged over each edge's carriers at 300 K", "program": "The DFT code and BoltzTraP2 26.3.1"}, "notes": ["A carrier's mass is the harmonic mean over directions.", "The distance to the next band is the least at one k-point, among the states within 0.1 eV of the edge.", "A density-of-states mass gives the effective density of states at 300 K, and can lie under the conductivity mass where a band isn't parabolic.", "Values are capped at 50 mₑ. A heavier mass is only rough, and the interpolation's noise can make it far too light.", "Coordinates of k are in the reciprocal axes of the conventional cell.", "The remaining notes are on the crystal's structure and ground state.", "In a crystal of molecules, the gap in r²SCAN+rVV10 was typically 35 to 45% narrower than by G₀W₀ in our tests."], "values": {"electron_mass_mₑ": 3.3, "electron_masses_by_direction_mₑ": {"along b": 1.8, "along a": 2.8, "normal to the ab plane": "over 50"}, "electron_density_of_states_mass_mₑ": 3.4, "effective_density_of_conduction_states_at_300_K_per_cm3": 1.6e+20, "conduction_bottom_at": "Γ", "distance_to_the_next_conduction_band_eV": 0.2, "hole_mass_mₑ": "over 50", "hole_masses_by_direction_mₑ": {"at 2° from c": 44, "along b": 46, "at 2° from the normal to the bc plane": "over 50"}, "hole_density_of_states_mass_mₑ": 20, "effective_density_of_valence_states_at_300_K_per_cm3": 2.2e+21, "valence_top_at": "zone-boundary point k = (0, 0, 0.5)", "distance_to_the_next_valence_band_eV": 0.0}, "structure": {"cell": {"a": 18.043, "b": 5.302, "c": 11.349, "beta": 102.22}, "sites": [["C", "4c", 0.0342, 0, 0.31], ["C", "4c", 0.0456, 0.8088, 0.2153], ["C", "4c", 0.0772, 0.94, 0.4374], ["C", "4c", 0.0999, 0.476, 0.0272], ["C", "4c", 0.1039, 0.4017, 0.9115], ["C", "4c", 0.1291, 0.7838, 0.2015], ["C", "4c", 0.134, 0.6992, 0.0767], ["C", "4c", 0.1427, 0.553, 0.845], ["C", "4c", 0.162, 0.9124, 0.4515], ["C", "4c", 0.1712, 0.6016, 0.2958], ["C", "4c", 0.1721, 0.8468, 0.0073], ["C", "4c", 0.1767, 0.7767, 0.8907], ["H", "4c", 0.0264, 0.0135, 0.6908], ["H", "4c", 0.0114, 0.8636, 0.1274], ["H", "4c", 0.024, 0.6241, 0.2352], ["H", "4c", 0.0521, 0.1862, 0.2844], ["H", "4c", 0.0555, 0.7667, 0.4703], ["H", "4c", 0.0675, 0.091, 0.4981], ["H", "4c", 0.0702, 0.3566, 0.0797], ["H", "4c", 0.0782, 0.2271, 0.8741], ["H", "4c", 0.156, 0.9695, 0.2178], ["H", "4c", 0.1868, 0.0596, 0.4047], ["H", "4c", 0.1904, 0.9145, 0.5461], ["H", "4c", 0.1989, 1.0207, 0.0443], ["H", "4c", 0.2077, 0.8909, 0.8382], ["O", "4c", 0.1825, 0.6657, 0.4119], ["O", "4c", 0.193, 0.3951, 0.2714], ["Br", "4c", 0.1507, 0.4467, 0.6877]], "relaxed_in": "r²SCAN+rVV10", "starting_structure": "a measured one from the Crystallography Open Database"}, "ground_state": {"method": "r²SCAN+rVV10", "program": "dft", "energy_above_hull_meV_per_atom": 172, "magnetic_order": "none"}, "notes_on_the_results": {"notes": ["Electrons, whose edge lies at Γ: 1.83 mₑ along b, 2.83 along a and 58 normal to the ab plane, with a harmonic mean of 3.27. Their density-of-states mass, with all bands and valleys, is 3.42 mₑ. At the edge's own wavevector, the next band lies 0.46 eV higher. Among the states within 0.1 eV of the edge, that vertical distance falls to about 0.20 eV.", "Holes, whose edge lies at the zone-boundary point k = (0, 0, 0.5): 44.5 mₑ at 2° from c, 45.7 along b and 270 at 2° from the normal to the bc plane, with a harmonic mean of 62. Their density-of-states mass, with all bands and valleys, is 19.5 mₑ. At the edge's own wavevector, the next band lies 0.08 eV lower. Among the states within 0.1 eV of the edge, that vertical distance falls to zero.", "The remaining notes are on the crystal's structure and ground state.", "Its volume ends 7% smaller than in the measured structure from which it began. The calculation leaves out thermal and zero-point expansion."], "on_the_method": {"known_error": "We have no test on crystals of molecules or on bands as narrow as its electrons' and holes', whose masses depend strongly on the functional, and whose real carriers often hop as small polarons."}}, "run_times": {"this_property": ["r²SCAN+rVV10 single point with band energies, 5 runs (56 atoms, 25 k-points): from 18 s (bands at 27 k-points) to 92 s (bands at 320 k-points) on 16 vCPUs (AMD EPYC), summing to 4.5 min.", "BoltzTraP2, band interpolation and Boltzmann transport (56 atoms, 7 bands, 254 irreducible k-points): 6 s on 4 vCPUs (AMD EPYC).", "Together these used 73 vCPU-minutes."]}}